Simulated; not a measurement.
{"formula": "KFe2(HSeO3)(SeO3)3", "space_group": "P2", "property": "effective masses", "method": {"name": "r²SCAN+U without spin–orbit coupling or phonons, as the bare bands' conductivity masses, averaged over each edge's carriers at 300 K", "program": "The DFT code and BoltzTraP2 26.3.1"}, "notes": ["A carrier's mass is the harmonic mean over directions.", "The distance to the next band is the least at one k-point, among the states within 0.1 eV of the edge.", "A density-of-states mass is that of one band with both spins which would hold as many carriers.", "The moments are held in their order, which a real crystal may have lost at 300 K. Another order, even of nearly the same energy, can halve or double a heavy mass.", "Values are capped at 50 mₑ. A heavier mass is only rough, and the interpolation's noise can make it far too light.", "These masses can depend strongly on the U, and with the same U two codes differed by a quarter in one of our tests. Real carriers in such a crystal may hop as small polarons, which are left out.", "Coordinates of k are in the reciprocal axes of the conventional cell.", "The remaining notes are on the crystal's structure and ground state.", "In our tests on oxides, the gap in r²SCAN with a U missed measured ones by 0.5 eV on average, and was about as often too wide as too narrow.", "r²SCAN+U can choose the wrong magnetic order, or give one to a crystal that really has none."], "caution": "Some of these results are doubtful; see the notes after them.", "values": {"electron_mass_mₑ": 17, "electron_masses_by_direction_mₑ": {"along b": 6.4, "at 3° from the normal to the ab plane": "over 50", "at 3° from a": "over 50"}, "electron_density_of_states_mass_mₑ": 8.4, "effective_density_of_conduction_states_at_300_K_per_cm3": 6.1e+20, "conduction_bottom_at": "zone-boundary point k = (0.5, 0, 0)", "distance_to_the_next_conduction_band_of_its_spin_eV": 0.0, "distance_to_the_conduction_bottom_of_the_other_spin_eV": 0.04, "hole_mass_mₑ": 6.9, "hole_masses_by_direction_mₑ": {"at 13° from a": 4.3, "at 13° from the normal to the ab plane": 6.6, "along b": 19}, "hole_density_of_states_mass_mₑ": 4.8, "effective_density_of_valence_states_at_300_K_per_cm3": 2.7e+20, "valence_top_at": "zone-boundary point k = (0.5, 0, 0)", "distance_to_the_next_valence_band_of_its_spin_eV": 0.05, "distance_to_the_valence_top_of_the_other_spin_eV": 0.12}, "structure": {"cell": {"a": 10.049, "b": 5.295, "c": 10.64, "beta": 97.21}, "sites": [["K", "1a", 0, -0.0059, 0], ["K", "1d", 0.5, 0.0812, 0.5], ["Fe", "2e", 0.2424, 0.0545, 0.7574], ["Fe", "2e", 0.2476, 0.5692, 0.2599], ["H", "2e", 0.4822, 0.3844, 0.7339], ["Se", "2e", 0.0978, 0.0783, 0.3554], ["Se", "2e", 0.2352, 0.5618, 0.5733], ["Se", "2e", 0.2731, 0.5498, 0.9379], ["Se", "2e", 0.4086, 0.0413, 0.1528], ["O", "2e", 0.0696, 0.1256, 0.6534], ["O", "2e", 0.0997, 0.777, 0.2986], ["O", "2e", 0.1443, 0.2468, 0.2304], ["O", "2e", 0.1793, 0.7512, 0.8379], ["O", "2e", 0.1944, 0.2707, 0.9028], ["O", "2e", 0.2116, 0.6351, 0.0744], ["O", "2e", 0.3047, 0.846, 0.6139], ["O", "2e", 0.3119, 0.4902, 0.4433], ["O", "2e", 0.3278, 0.3627, 0.6805], ["O", "2e", 0.3832, 0.8648, 0.2788], ["O", "2e", 0.4219, 0.3526, 0.2269], ["O", "2e", 0.4293, 0.0028, 0.8625]], "relaxed_in": "r²SCAN+U (U = 2.5 eV on Fe)", "starting_structure": "a calculated one from the Materials Project"}, "ground_state": {"method": "r²SCAN+U", "program": "dft", "energy_above_hull_meV_per_atom": 0, "magnetic_order": "ferrimagnetic"}, "notes_on_the_results": {"notes": ["Electrons, whose edge lies at the zone-boundary point k = (0.5, 0, 0): 6.42 mₑ along b, 75 at 3° from the normal to the ab plane and 130 at 3° from a, with a harmonic mean of 17.0. Their density-of-states mass, that of one band with both spins which would hold as many carriers as all their valleys do, is 8.36 mₑ. At the edge's own wavevector, the next band of its spin lies 0.04 eV higher. Among the states within 0.1 eV of the edge, that vertical distance falls to zero. The other spin's edge lies about 0.04 eV higher.", "The remaining notes are on the crystal's structure and ground state.", "Its opposed Fe moments are equal, as in an antiferromagnet, and it counts as ferrimagnetic only because no symmetry relates their sites."], "on_the_method": {"known_error": "We have no test on magnets or on bands as narrow as its electrons' and holes', whose masses depend strongly on the functional and the U, and whose real carriers often hop as small polarons."}}, "run_times": {"this_property": ["r²SCAN+U single point with band energies, 5 runs (40 atoms, 90 k-points, spin-polarised): from 88 s (bands at 30 k-points) to 8.2 min (bands at 320 k-points) on 16 vCPUs (AMD EPYC), summing to 24 min.", "BoltzTraP2, band interpolation and Boltzmann transport (40 atoms, 23 bands, 239 irreducible k-points): 6 s on 4 vCPUs (AMD EPYC).", "Together these used 6.5 vCPU-hours."]}}